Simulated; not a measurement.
{"formula": "C20H18Fe3N4O18", "space_group": "P-1", "property": "effective masses", "method": {"name": "r²SCAN+rVV10 without spin–orbit coupling or phonons, as the bare bands' conductivity masses, averaged over each edge's carriers at 300 K", "program": "The DFT code and BoltzTraP2 26.3.1"}, "notes": ["A carrier's mass is the harmonic mean over directions.", "The distance to the next band is the least at one k-point, among the states within 0.1 eV of the edge.", "The moments are held in their order, which a real crystal may have lost at 300 K. Another order, even of nearly the same energy, can halve or double a heavy mass.", "Values are capped at 50 mₑ. A heavier mass is only rough, and the interpolation's noise can make it far too light.", "The remaining notes are on the crystal's structure and ground state.", "Without a U, the gap in r²SCAN+rVV10 of a compound with moments on an open d shell can be several times too narrow.", "r²SCAN+rVV10 can choose the wrong magnetic order, or give one to a crystal that really has none."], "caution": "Some of these results are doubtful; see the notes after them.", "values": {"electron_mass_mₑ": 7.4, "electron_masses_by_direction_mₑ": {"at 3° from [111]": 2.7, "at 17° from [1−11]": 36, "at 26° from [10−1]": "over 50"}, "electron_density_of_states_mass_mₑ": 7.0, "effective_density_of_conduction_states_at_300_K_per_cm3": 4.7e+20, "distance_to_the_next_conduction_band_of_its_spin_eV": 0.03, "hole_mass_mₑ": "over 50", "hole_masses_by_direction_mₑ": {"at 5° from b": "over 50", "at 4° from the normal to the ab plane": "over 50", "at 4° from the normal to the bc plane": "over 50"}, "hole_density_of_states_mass_mₑ": 18, "effective_density_of_valence_states_at_300_K_per_cm3": 1.9e+21, "distance_to_the_next_valence_band_of_its_spin_eV": 0.0}, "structure": {"cell": {"a": 6.336, "b": 9.374, "c": 10.092, "alpha": 107.42, "beta": 90.23, "gamma": 102.05}, "sites": [["N", "2i", 0.271, 0.5083, 0.7695], ["N", "2i", 0.3314, 0.6629, 0.7953], ["H", "2i", -0.0056, 0.0128, 0.7289], ["H", "2i", 0.1568, 0.2709, 0.362], ["H", "2i", 0.1905, 0.1186, 0.4743], ["H", "2i", 0.2317, 0.0018, 0.7778], ["H", "2i", 0.2375, 0.8532, 0.0818], ["H", "2i", 0.3371, 0.0626, 0.3531], ["H", "2i", 0.3603, 0.8361, 0.4728], ["H", "2i", 0.3597, 0.7253, 0.8977], ["H", "2i", 0.4024, 1.0112, 0.1063], ["Fe", "1a", 0, 0, 0], ["Fe", "2i", 0.2053, 0.304, 0.8364], ["C", "2i", 0.1905, 0.3559, 0.1353], ["C", "2i", 0.2033, 0.3942, 0.3874], ["C", "2i", 0.2236, 0.4594, 0.2808], ["C", "2i", 0.2316, 0.4203, 0.6378], ["C", "2i", 0.2457, 0.4855, 0.5256], ["C", "2i", 0.2821, 0.6204, 0.3116], ["C", "2i", 0.3036, 0.6964, 0.1994], ["C", "2i", 0.3059, 0.6463, 0.5567], ["C", "2i", 0.3206, 0.7124, 0.4486], ["C", "2i", 0.3552, 0.7392, 0.7003], ["O", "2i", 0.1154, 0.2155, 0.117], ["O", "2i", 0.1122, 0.0544, 0.8076], ["O", "2i", 0.1353, 0.7207, 0.1499], ["O", "2i", 0.1805, 0.2753, 0.622], ["O", "2i", 0.1975, 0.0339, 0.3899], ["O", "2i", 0.2448, 0.4149, 0.0396], ["O", "2i", 0.2848, 0.9387, 0.0414], ["O", "2i", 0.4217, 0.8841, 0.7386], ["O", "2i", 0.4879, 0.7449, 0.1646]], "relaxed_in": "r²SCAN+rVV10", "starting_structure": "a measured one from the Crystallography Open Database"}, "ground_state": {"method": "r²SCAN+rVV10", "program": "dft", "energy_above_hull_meV_per_atom": 166, "magnetic_order": "antiferromagnetic"}, "notes_on_the_results": {"notes": ["Electrons: 2.71 mₑ at 3° from [111], 36.4 at 17° from [1−11] and 110 at 26° from [10−1], with a harmonic mean of 7.39. Their density-of-states mass, with all bands and valleys, is 7.01 mₑ. At the edge's own wavevector, the next band of its spin lies 0.12 eV higher. Among the states within 0.1 eV of the edge, that vertical distance falls to about 0.03 eV.", "Holes: 60 mₑ at 5° from b, 350 at 4° from the normal to the ab plane and 1100 at 4° from the normal to the bc plane, with a harmonic mean of 150. Their density-of-states mass, with all bands and valleys, is 17.9 mₑ. At the edge's own wavevector, the next band of its spin lies 0.01 eV lower. Among the states within 0.1 eV of the edge, that vertical distance falls to zero.", "The gap of these bands, 0.49 eV, is well under HSE06's, 1.77, but HSE06 can overstate the gaps of such compounds, so either may be the nearer.", "The real crystal may be a metal, without these band edges.", "The magnetic cell is twice as large as the crystal's primitive cell. That folds the bands, so the next band can be the same one, brought from another wavevector."], "on_the_method": {"known_error": "We have no test on magnets or on bands as narrow as its electrons' and holes', whose masses depend strongly on the functional, and whose real carriers often hop as small polarons."}}, "run_times": {"this_property": ["r²SCAN+rVV10 single point with band energies, 4 runs (126 atoms, 48 k-points, spin-polarised): from 3.7 min (bands at 31 k-points) to 17 min (bands at 320 k-points) on 16 vCPUs, summing to 39 min.", "BoltzTraP2, band interpolation and Boltzmann transport (126 atoms, 14 bands, 218 irreducible k-points): 3 s on 4 vCPUs (AMD EPYC).", "Together these used 10 vCPU-hours."]}}